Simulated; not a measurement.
{"formula": "Li2CaUCl8", "space_group": "P-1", "property": "refractive index and optical absorption", "method": {"name": "r²SCAN+U by independent particles, moved to HSE06's gap, without excitons, local fields, phonons or spin–orbit coupling", "program": "dft", "known_error": "We have no test on magnets, and in our tests on 54 other crystals with direct gaps over 1.2 eV, it missed the refractive index measured below the gap by 3% on average."}, "notes": ["In a magnet one shift for all transitions is crude, and those within an ion's own shell, which colour many such crystals, are missing. With uranium, spin–orbit coupling could lower the edge by anything from almost nothing to about 1.2 eV, and no value from this spectrum is corrected for that. If p, d or f levels of uranium form a band edge, spin–orbit coupling mixes them, which can brighten a weak or forbidden transition, though not one that parity forbids, and can shrink the spread between polarisations. r²SCAN+U misplaces the f levels of uranium, so the transitions from or to them are unreliable.", "Spin–orbit coupling, which is left out, splits a partly filled f shell, and may change the gap and this spectrum markedly.", "The onsets share the error of HSE06's gap. We have no test on such magnets, and in our tests on four magnetic dioxides of actinides HSE06 missed the measured gap by 0.3 eV on average.", "The remaining notes are on the crystal's structure and ground state.", "The ground state's moments on uranium are the spins alone, without the orbital moments that spin–orbit coupling brings. The real moments on uranium, and their order, may be quite different, or they may vanish.", "In our tests on UO₂, CeO₂ and CeF₃, the gap in r²SCAN+U was about 1 to 3 eV too narrow (against the measured gaps in Chen and Kaltsoyannis, J. Phys. Chem. C 126, 11426, 2022; Lukens et al., Chemical Science, 2023; and Itoh et al., Journal of Luminescence, 2009).", "With spin–orbit coupling a gap in r²SCAN+U is usually too narrow, so it needn't be nearer the real one than the gap without.", "r²SCAN+U can choose the wrong magnetic order, or give one to a crystal that really has none."], "caution": "The crystal's structure or ground state is in some doubt; see the notes after the results.", "values": {"refractive_index_at_long_wavelengths": 1.67, "electronic_permittivity": 2.79, "refractive_index_at_589_nm": 1.7, "refractive_index_at_589_nm_by_polarisation": {"at 39° from b": 1.66, "at 17° from c": 1.71, "at 36° from a": 1.72}, "birefringence_at_long_wavelengths": 0.051, "birefringence_at_589_nm": 0.057, "abbe_number": 37, "onset_of_direct_absorption_at_1_per_μm_eV": 4.57, "onset_above_band_gap_eV": 1.29, "onset_of_direct_absorption_at_10_per_μm_eV": 4.96, "direct_absorption_at_589_nm_per_μm": 0, "efficiency_of_an_ideal_solar_cell_0.5_μm_thick_by_direct_absorption_percent": 0.2}, "structure": {"cell": {"a": 6.485, "b": 6.608, "c": 8.297, "alpha": 73.74, "beta": 89.99, "gamma": 78.13}, "sites": [["Li", "2i", 0.4491, 0.3628, 0.1702], ["Ca", "1a", 0, 0, 0], ["U", "1b", 0, 0, 0.5], ["Cl", "2i", 0.1116, 0.2257, 0.687], ["Cl", "2i", 0.117, 0.2383, 0.2036], ["Cl", "2i", 0.3725, 0.7489, 0.557], ["Cl", "2i", 0.3826, 0.7374, 0.0529]], "relaxed_in": "r²SCAN+U (U = 1 eV on uranium)", "starting_structure": "a calculated one from the Alexandria database"}, "ground_state": {"method": "r²SCAN+U", "program": "dft", "energy_above_hull_meV_per_atom": 29, "magnetic_order": "ferromagnetic", "kind_of_order_is_decided_in_this_method": false}, "notes_on_the_results": {"notes": ["Every transition is moved up by 1.42 eV, which makes the least direct gap 3.29 eV, as in HSE06. That is also its band gap, to within 0.02 eV.", "The transition across r²SCAN+U's least direct gap, at Γ, is forbidden or nearly so: its Kane energy 2|p|²/m is under 0.01 eV. No transition at that point up to 3.0 eV higher has a mean Kane energy of 1 eV.", "Direct absorption that is under 1 per μm, but can still matter in a thick piece, begins at the least direct gap of 3.29 eV.", "Some polarisation reaches 1 per μm at 4.41 eV, and at 4.93 eV all of them do, a spread of 0.52 eV. The first polarisation lies at 44° from a and the last at 43° from c, 73° apart. In between, the strongest absorption falls back to 0.97 per μm, at 4.48 eV.", "Up to 10 eV, the mean ε₂, smoothed by 0.1 eV, has 5 peaks, of which the lowest in energy and the most prominent are 0.51 at 4.9 eV, 1.4 at 6.2 eV, 1.3 at 7.1 eV and 2.7 at 8.2 eV.", "The remaining notes are on the crystal's structure and ground state.", "The magnetic order is undecided, since the lowest states are too close to rank with confidence."]}, "run_times": {"this_property": ["HSE06 single point with band energies, 2 runs (12 atoms, 24 k-points, bands at 4 k-points, spin-polarised): 15 to 17 min each on 16 vCPUs (Intel Xeon).", "PBEsol+U single point, 2 runs (12 atoms, 12 k-points, spin-polarised): 24 s to 3.3 min each on 4 vCPUs (Intel Xeon).", "PBEsol+U search for the lowest filling of the orbitals (12 atoms, 12 k-points, spin-polarised, light settings): 3.7 min on 4 vCPUs (Intel Xeon).", "r²SCAN+U single point with independent-particle optics, 2 runs (12 atoms, 144 k-points, spin-polarised): 2.4 min (1 k-point for the optics, 40 empty bands) and 15 min (77 empty bands, k·p interpolation between the k-points) on 16 vCPUs (Intel Xeon).", "Together these used 14 vCPU-hours."]}}